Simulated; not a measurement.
{"formula": "La5O2NS4", "space_group": "C2/m", "property": "point defect", "of": {"defect": "S on N's site"}, "method": {"name": "r²SCAN supercell at one k-point, searched from several starting structures in PBEsol, relaxed in VASP, given its energies by single points in our DFT code, corrected for its size, and set against HSE06's band edges", "program": "VASP 6.6.1 for the supercells' structures, with our DFT code for their energies, our DFT code for the band edges and the permittivity, and pydefect 0.10.1 for the correction", "known_error": "This sort of defect wasn't checked systematically, but donors' levels deeper than 0.1 eV were 0.4 eV from measured ones on average, and anion vacancies' 0.6 eV; formation energies were 0.5 eV off for Schottky and Frenkel pairs, nearly all in halides, and a like calculation of neutral oxygen vacancies was 0.8 eV off. All those tests but the oxygen vacancies' had VASP's energies for the supercells, and not our DFT code's. The cells weren't relaxed again in our DFT code, which would usually change the energies only slightly."}, "notes": ["Charges from +1 to −1 were calculated, in a supercell of 72 atoms whose images lie 10.0 Å apart. There, at one mean-value k-point, away from Γ, VASP relaxed eight defect structures with PBEsol, and then, with r²SCAN, the best at each charge that the defect held. A relaxation stops, often at its first step in the second functional, once it is predicted to gain under 4 meV more in the first or 8 meV in the second, and that gain is counted. One that runs out of steps may have up to 50 meV left. The size correction (after Kumagai and Oba) uses a static permittivity of 19 to 21 by axis.", "Only the nearest neighbours are listed, so longer bonds may be left out.", "The remaining notes are on the crystal's structure and ground state.", "The gap in r²SCAN is typically 20 to 30% too narrow, by our tests."], "structure": {"cell": {"a": 15.784, "b": 4.097, "c": 16.79, "beta": 101.04}, "sites": [["La", "4i", 0.0165, 0, 0.1673], ["La", "4i", 0.0778, 0, 0.5933], ["La", "4i", 0.2667, 0, 0.2064], ["La", "4i", 0.3592, 0, 0.5859], ["La", "4i", 0.3756, 0, 0.9755], ["O", "4i", 0.1379, 0, 0.0964], ["O", "4i", 0.4966, 0, 0.0857], ["N", "4i", 0.0728, 0, 0.4504], ["S", "4i", 0.1785, 0, 0.9005], ["S", "4i", 0.2869, 0, 0.4058], ["S", "4i", 0.3424, 0, 0.7567], ["S", "4i", 0.453, 0, 0.2836]], "relaxed_in": "r²SCAN", "starting_structure": "a calculated one from the Materials Project"}, "values": {"host_band_gap_eV": 2.27, "stable_charges": [1, 0], "further_charges_may_be_stable": true, "transition_levels": [{"charges": "+1/0", "above_valence_band_eV": 2.23, "below_conduction_band_eV": 0.04, "kind": "shallow donor"}], "formation_energy_with_fermi_level_at_valence_band_top_eV": {"+1": -1.25, "0": 0.98}, "formation_energy_with_fermi_level_in_mid_gap_eV": -0.11, "growth_for_these_energies": {"favours_the_defect": "most", "chemical_potentials_from_elements_at_0_K_eV": {"S": -2.92, "N": -1.79}, "in_equilibrium_with": ["solid LaS from the Materials Project", "solid La₂OS₂ from the Materials Project"]}, "opposite_growth": {"chemical_potentials_from_elements_at_0_K_eV": {"S": -2.67, "N": -1.03}, "in_equilibrium_with": ["N₂ gas at 1000 K and 1 bar", "solid La₂O₂S from the Materials Project", "solid La₄N₂S₃ from the Materials Project"], "adds_to_formation_energy_eV": 0.5}}, "ground_state": {"method": "r²SCAN", "program": "our DFT code", "energy_above_hull_meV_per_atom": 3, "magnetic_order": "none"}, "notes_on_the_results": {"notes": ["Aligned by the mean electrostatic potential, HSE06's valence-band top lies 0.40 eV below r²SCAN's, and its conduction-band bottom 0.16 eV above r²SCAN's, whose gap is 1.71 eV with the supercell's settings. Unless it is said below, a deep level stays put while those edges move, so its depth changes by that edge's shift.", "The formation energies and levels are from single points in our DFT code with r²SCAN, at the same k-point, on the structures that VASP relaxed: the perfect cell's and the defect's at charges of +1 and 0. The elements' energies are our DFT code's too, as the chemical potentials are. The structures, the spins, the orbitals that decide which states count and the band masses are VASP's. So are r²SCAN's own gap and band edges above.", "The level (+1/0) is shallow: no deeper state of its electron was found by a search that began in PBEsol, and a hydrogen-like model with a calculated band mass of 1.3 free-electron masses binds it by roughly 0.045 eV.", "At a charge of +1, it has 4 La at 2.67 to 2.75 Å and 1 N at 3.22 Å, where N had 4 La at 2.35 to 2.44 Å and 1 N at 3.08 Å.", "These energies put the crystal 3 meV per atom above its competing phases of other formulas, which is within the functional's error, so it is taken as level with them, which narrows the chemical potentials' range or fixes them.", "Much of the conduction-band bottom lies on La, whose 4f levels r²SCAN misplaces, so the defect's levels are less sure than usual. At a charge of −1 each of the search's usual starting structures that settled in PBEsol left the extra electrons in its conduction band, which lies too low, or just below it, in an orbital that reaches far from the defect. In the perfect supercell, the best of nine other k-points puts the lowest empty level 0.17 eV higher than the usual one does. So four distorted starting structures were relaxed again at that k-point, whose total energies can't be set against the usual one's. None gave a settled structure with those electrons localised below the usual k-point's conduction band. A DX centre isn't ruled out.", "N₂ and O₂ are taken as no richer than at 1000 K and 1 bar, and all else is at 0 K. With the Fermi level less than 1.25 eV above the valence-band top its energy is below zero, so it would form until it had pushed the Fermi level back."]}, "run_times": {"this_property": ["Our DFT code, r²SCAN single point, 4 runs: from 19 s (24 atoms, 24 k-points) to 4.8 min (72 atoms, 1 k-point, spin-polarised) on 4 vCPUs (Intel Xeon), summing to 8.7 min.", "Our DFT code, HSE06 single point with band energies (24 atoms, 24 k-points, bands at 3 k-points): 4.4 min on 32 vCPUs (Intel Xeon).", "Our DFT code, r²SCAN single point with band energies (24 atoms, 40 k-points, bands at 4 k-points): 13 s on 16 vCPUs (Intel Xeon).", "Our DFT code, r²SCAN DFPT Γ-point phonons, permittivity and Born charges with their ground state (24 atoms, 40 k-points, 160-point k-mesh for the field's response in a reduced basis): 66 min on 16 vCPUs (AMD EPYC).", "pydefect, finite-size charge corrections, 7 runs: 2 s each on 4 vCPUs (AMD EPYC), summing to 14 s.", "Its runs, timed or not, include those on the perfect crystal, and any on an element, but not those behind its hull of competing phases."]}}